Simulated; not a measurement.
{"formula": "Mn4FeZnN2", "space_group": "P-6m2", "property": "magnetic moments under pressure", "method": {"name": "r²SCAN, from cells of slightly less and more volume with the shape and atoms relaxed, at 0 K", "program": "dft", "known_error": "In our tests of r²SCAN on three strongly magnetic metals, the net moment's fall with pressure was within 12% of the measured one in two of them, but three times too small in YFe₂, and in 29 crystals whose d ln m/d ln V was 1 or more, another meta-GGA found no magnetic order in half, and typically differed by a factor of two in the rest."}, "notes": ["r²SCAN can give V, Cr or Mn moments that are too large, or that the real metal lacks, and may then make it far too soft. In one test, on ten metals in which a third or more of the atoms were of those elements and had at least 1 μB, three bulk moduli were 24 to 43% below the measured ones, and the rest within 18%.", "The remaining notes are on the crystal's structure and ground state.", "r²SCAN can give a metal moments that are too large, or that the real one lacks, and can choose the wrong order.", "r²SCAN's large moments on Mn made several metals' volumes over 5% too large in our tests.", "r²SCAN puts the magnetic metals Cr, Fe and Co too low in energy beside many of their compounds, so this crystal's energy above the hull may be too high."], "caution": "The crystal's structure or ground state is in some doubt; see the notes after the results.", "structure": {"cell": {"a": 2.84, "c": 13.019}, "sites": [["Mn", "2g", 0, 0, 0.3356], ["Mn", "2h", "1/3", "2/3", 0.1567], ["Fe", "1a", 0, 0, 0], ["Zn", "1d", "1/3", "2/3", 0.5], ["N", "2i", "2/3", "1/3", 0.2457]], "relaxed_in": "r²SCAN", "starting_structure": "a calculated one from the Open Quantum Materials Database"}, "values": {"log_moment_slope_with_log_volume": 1.07, "hydrostatic_bulk_modulus_GPa": 106}, "ground_state": {"method": "r²SCAN", "program": "dft", "energy_above_hull_meV_per_atom": 118, "magnetic_order": "antiferromagnetic"}, "notes_on_the_results": {"notes": ["With 2% less and more volume (steps of 0.02 in ln V), and the shape and atoms relaxed, in the same magnetic order, the pressure changes by +2.28 and −1.95 GPa, which is a bulk modulus of 106 GPa. Each 1% of volume changes a by 0.35% and c by 0.30%.", "The integral of the spin density's size, which is 2.14 μB per atom, changes by −2.10% when squeezed and by +2.17% when stretched, so d ln m/d ln V is 1.07.", "The remaining notes are on the crystal's structure and ground state.", "In its magnetic order, a distortion shifts atoms by up to 0.06 Å, which is averaged out in the structure that is given."]}, "run_times": {"this_property": ["r²SCAN relaxation in a fixed cell, 6 runs (16 atoms, 480 k-points, spin-polarised): from 79 s (2 steps) to 3.5 min (8 steps) on 16 vCPUs (Intel Xeon), summing to 13 min."]}}